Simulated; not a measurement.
{"formula": "TlPbPmBr6", "space_group": "P-31c", "property": "relaxed structure and formation energy", "method": {"name": "r²SCAN+rVV10", "program": "Our DFT code, and our DFT code for spin–orbit coupling"}, "notes": ["A learned potential took the relaxation's first steps, and DFT finished it. No distortion of lower symmetry was looked for, except any that an order of spins or orbitals brings, so the crystal may be unstable against one.", "The values with spin–orbit coupling rest on a further run, with no atom moved. All the others leave it out. In our tests on four compounds of Pb, formation energies lay 0.12 eV per atom below measured enthalpies on average without the coupling, and 0.03 below with it.", "The hull is built from a list of measured and predicted phases of these elements, in the same method. Most of those were relaxed by a learned potential and then loosely by DFT, which in a few left the potential's cell as it was.", "The density takes Pm's mass number as 145.", "Our list of phases has no other structure of this formula, so none was compared.", "Pm is calculated as trivalent, with its 4f electrons held in the core, so their moment and levels are left out. Its PAW file is pslibrary's, regenerated with an added f projector that was set by agreement with VASP.", "Promethium has no stable isotope, so this crystal is radioactive.", "The gap in r²SCAN+rVV10 is usually too narrow, but the 4f levels that are left out, above all Pr's and Tb's, can really lie inside a wide gap, and make the real one narrower still.", "With spin–orbit coupling a gap in r²SCAN+rVV10 is usually too narrow, so it needn't be nearer the real one than the gap without."], "values": {"formation_energy_eV_per_atom": -1.485, "energy_above_hull_meV_per_atom": 62, "band_gap_eV": 3.77, "gap_is_direct": false, "least_direct_gap_eV": 3.91, "density_g_per_cm3": 5.06, "volume_Å3_per_atom": 37.78, "magnetic_order_without_4f_moments": "none", "formation_energy_with_spin_orbit_eV_per_atom": -1.433, "band_gap_with_spin_orbit_eV": 3.1, "least_direct_gap_with_spin_orbit_eV": 3.1, "dimensions_of_bonding": 3, "is_polar": false, "nearest_neighbours_Å": {"Pm–Br": 2.88, "Pb–Br": 3.02, "Tl–Br": 3.27}, "neighbours": {"Tl": "6 Br at 3.27 Å [TlBr₆ octahedron, angles 85 to 95°]", "Pb": "6 Br at 3.02 Å [PbBr₆ octahedron, angles 81 to 95°]", "Pm": "6 Br at 2.88 Å [PmBr₆ octahedron, angles 86 to 95°]", "Br": "1 Pm at 2.88 Å, 1 Pb at 3.02 Å and 1 Tl at 3.27 Å"}, "lowest_mixture_of_other_formulas": [{"formula": "TlPb2Br5", "space_group": "P2_1/c", "share_of_atoms": 0.444, "formation_energy_eV_per_atom": -1.051, "structure_is_from": "the Materials Project"}, {"formula": "PmBr3", "space_group": "Cmcm", "share_of_atoms": 0.333, "formation_energy_eV_per_atom": -2.172, "structure_is_by_analogy": true}, {"formula": "Tl2PmBr5", "space_group": "Pnma", "share_of_atoms": 0.222, "formation_energy_eV_per_atom": -1.602, "structure_is_from": "Alexandria"}], "energy_above_that_mixture_meV_per_atom": 62}, "structure": {"cell": {"a": 7.633, "c": 13.477}, "sites": [["Tl", "2b", 0, 0, 0], ["Pb", "2c", "1/3", "2/3", 0.25], ["Pm", "2d", "2/3", "1/3", 0.25], ["Br", "12i", 0.0142, 0.3729, 0.6265]], "relaxed_in": "r²SCAN+rVV10", "before_relaxation": {"source": "a calculated one from the Alexandria database", "space_group": "P-31c", "cell": {"a": 7.719, "c": 14.244}, "sites": [["Tl", "2b", 0, 0, 0], ["Pb", "2c", "1/3", "2/3", 0.25], ["Pm", "2d", "2/3", "1/3", 0.25], ["Br", "12i", 0.016, 0.3719, 0.633]]}}, "notes_on_the_results": {"notes": ["Through its 6 Br, Tl shares corners with 6 Pb and 6 Pm. Through its 6 Br, Pb shares edges with 3 Pm, and corners with 6 Tl. Through its 6 Br, Pm shares edges with 3 Pb, and corners with 6 Tl.", "The formation energy is relative to hcp Tl, fcc Pb, double hcp Pm and solid Br₂.", "Formation energies here have false steps from one lanthanide to the next. The energy above the hull mostly cancels these steps. These calculations overstate the lanthanides' contraction. In our r²SCAN tests against measured cells, insulators' volumes were typically 2% too large with Pr or Nd and 1 to 2% too small with Dy to Tm, against 0.5% too large with Y, La or Lu.", "No moments survive from a start with parallel spins.", "The band gap is indirect, from Γ to M. The least direct gap lies at Γ.", "The earlier builds can't add it with PAW files that hold 4f electrons in the core. The two runs' gaps are 3.11 eV with the coupling and 3.78 eV without it, and the gap that is given adds that change to the ground state's own."], "on_the_method": {"known_error": "On compounds with a large volume per atom in our tests, it missed measured formation enthalpies by 0.06 eV per atom and volumes by 1.7% on average. Its competing phases and elements may have used any of our builds. Put on one zero, their energies agreed within 0.13 meV per atom in nine of ten, but about one magnetic run in fifty ended in another state."}}, "run_times": {"relaxation_and_ground_state": ["The learned potential PET-OMat, first guess at the structure, which DFT may not use (18 atoms): 15 s on 4 vCPUs (Intel Xeon).", "Our DFT code, r²SCAN+rVV10 single point (18 atoms, 18 k-points, spin-polarised): 34 s on 4 vCPUs (Intel Xeon).", "Our DFT code, r²SCAN+rVV10 relaxation, 2 runs (18 atoms): 12 s (75 k-points, 2 steps) and 17 s (18 k-points, 7 steps) on 16 vCPUs (Intel Xeon).", "Our DFT code, r²SCAN+rVV10 single point with band energies, 3 runs (18 atoms, 18 k-points): from 5 s (bands at 19 k-points) to 11 s (bands at 21 k-points) on 16 vCPUs, summing to 24 s.", "Our DFT code, r²SCAN+rVV10 single point with band energies (18 atoms, 12 k-points, bands at 9 k-points): 6 s on 16 vCPUs (Intel Xeon).", "Our DFT code, r²SCAN+rVV10+SOC single point with band energies (18 atoms, 12 k-points, bands at 9 k-points, with a search for the band edges over many further k-points): 24 s on 16 vCPUs (Intel Xeon).", "Together these used 25 vCPU-minutes."]}}